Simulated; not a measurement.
{"material": "amorphous Hf₆₇Lu₁₈Ta₉La₆ oxide", "family": "amorphous high-κ oxides", "design": {"base": "Hf", "second": "La", "second_percent": 6, "third": "Ta", "third_percent": 9, "fourth": "Lu", "fourth_percent": 18, "nitrogen": 0}, "nominal_atomic_percent": {"Hf": 22.91, "La": 2.05, "Lu": 6.15, "O": 65.81, "Ta": 3.08}, "method": "One cell of this glass, which learned potentials quenched from the melt and DFT then relaxed. One cell's values scatter about the glass's. Springs kept the hot anions from pairing. So fast a quench leaves more disorder than a real glass has, and the composition may really crystallise or unmix. VASP then calculated the cells in r²SCAN+rVV10 at one k-point, without spin. A cell counts as relaxed if no force is over 0.15 eV/Å. A learned potential proposes how the ions follow a strain or a field, and directions in which it slides are pinned. That can leave one cell's modulus a fifth too high. The moduli are Voigt's averages, an upper bound. Neighbours are counted within 1.32 times the cation's usual distance to its three nearest anions, and their means are over the cations. The mean bond length averages each kind of bond's median. The formation energy is from the elements' crystals and molecules, whose runs had their own cutoff and k-meshes, with no correction. The electrons' responses are plain r²SCAN's. The spectrum is of independent electrons on a finer mesh, with the empty bands raised by HSE06's shift. Tauc's line is fitted where α is 30,000 to 200,000 per cm, and no gap is given where it ends well below the cells' lowest transitions. The index is at 633 nm, from ε∞ in a finite field, with that spectrum's dispersion.", "check_against_measurements": {"summary": "Against measurements on dense films and bulk glasses of oxides and oxynitrides, this method's mean error, and its root-mean-square error in a change, were: density 1% low and 5% (45 cases); Young's modulus 18% low and 21% (29 cases); index 1% high and 3% (34 cases); dielectric constant κ 3% low and 37% (76 cases); Tauc gap 13% low and 23% (31 cases, and 1 with no value). Over amorphous materials of all sorts, they were 1% high and 2% for 50 bond lengths, and 1% high and 13% for 53 coordination numbers. No formation energy or thermal conductivity was compared.", "properties": {"density": {"bar": "met", "least_change_taken_as_resolved": "12%"}, "Young's modulus": {"bar": "missed, with an error in a change of 21% (23% among films), against a bar of 11% and 64% for predicting no change", "least_change_taken_as_resolved": "26%"}, "refractive index": {"bar": "missed, with an error in a change of 4.1% among films, against a bar of 3.5% and 19% for predicting no change", "least_change_taken_as_resolved": "7%"}, "dielectric constant κ": {"bar": "missed, with an error in a change of 37% (45% among films), against a bar of 15% and 90% for predicting no change", "least_change_taken_as_resolved": "57%"}, "Tauc gap": {"bar": "missed, with an error in a change of 23%, against a bar of 9% and 39% for predicting no change", "least_change_taken_as_resolved": "26%"}, "mean bond length": {"bar": "missed, with an error in a change of 2.7% among films, against a bar of 2% and 22% for predicting no change", "least_change_taken_as_resolved": "4%"}, "mean coordination number": {"bar": "missed, with an error in a change of 13% (15% among films), against a bar of 10% and 69% for predicting no change", "least_change_taken_as_resolved": "17%"}}}, "atoms_in_the_cell": {"Hf": 23, "La": 2, "Lu": 5, "O": 64, "Ta": 3}, "density_g_per_cm3": 9.271, "youngs_modulus_gpa": 149.794, "mean_coordination": 6.455, "mean_bond_length_angstrom": 2.158, "formation_energy_ev_per_atom": -3.677, "static_dielectric_constant": 20.304, "refractive_index": 2.091, "tauc_gap_ev": 5.097, "bulk_modulus_gpa": 112.741, "shear_modulus_gpa": 58.579, "electronic_dielectric_constant": 4.242, "hse06_gap_between_levels_at_gamma_ev": 5.11, "failures": [], "structure_from_the_learned_potential": {"cubic_cell_side_angstrom": 10.832, "positions_angstrom": {"Hf": [[0.749, 7.705, 7.767], [1.334, 10.06, 5.0], [8.899, 10.429, 2.999], [3.108, 3.636, 3.463], [5.695, 9.066, 2.686], [1.181, 1.115, 1.722], [2.012, 1.322, 9.366], [3.176, 9.614, 0.185], [1.28, 8.462, 2.546], [9.997, 10.613, 7.222], [10.046, 5.315, 6.241], [6.442, 5.04, 5.396], [8.884, 2.361, 5.451], [10.522, 8.783, 10.543], [5.838, 1.428, 4.106], [5.271, 5.812, 2.158], [1.338, 2.145, 6.391], [7.651, 7.136, 8.422], [0.141, 4.751, 2.711], [7.798, 3.718, 2.613], [6.815, 8.955, 5.682], [9.258, 1.613, 10.675], [3.65, 9.784, 7.848]], "La": [[2.992, 6.404, 5.39], [5.337, 2.054, 0.656]], "Lu": [[6.884, 0.069, 8.33], [8.871, 7.111, 3.02], [2.341, 5.976, 0.235], [9.436, 4.956, 10.656], [7.527, 3.303, 8.506]], "O": [[9.947, 5.962, 4.436], [2.889, 1.004, 0.424], [5.487, 9.752, 6.984], [2.431, 0.215, 6.345], [9.034, 5.333, 1.899], [0.495, 1.659, 10.658], [4.675, 4.888, 4.218], [2.621, 8.183, 7.153], [3.527, 4.798, 1.781], [10.727, 0.833, 5.453], [2.769, 7.901, 1.238], [0.222, 6.901, 2.191], [1.785, 5.317, 3.723], [7.488, 5.348, 9.311], [8.65, 1.302, 7.287], [0.919, 7.33, 9.798], [0.132, 9.047, 6.272], [1.041, 9.765, 0.876], [6.988, 3.115, 4.644], [9.528, 6.719, 7.613], [0.458, 1.11, 8.057], [5.278, 3.522, 9.336], [6.884, 1.84, 2.396], [2.154, 8.315, 4.336], [6.228, 4.2, 1.412], [7.253, 10.215, 1.643], [4.819, 7.455, 3.391], [6.3, 1.912, 7.418], [4.257, 8.976, 9.546], [3.114, 5.477, 9.094], [6.715, 7.622, 1.44], [5.12, 4.437, 6.932], [10.443, 9.242, 8.638], [4.668, 10.117, 1.391], [6.933, 8.877, 9.406], [2.578, 2.739, 7.954], [8.858, 7.43, 10.254], [4.328, 2.086, 2.928], [7.08, 5.597, 3.528], [10.55, 3.351, 6.327], [8.83, 3.13, 0.986], [1.876, 10.725, 3.162], [4.198, 0.932, 8.614], [10.49, 9.38, 3.644], [5.609, 10.236, 4.334], [2.089, 10.191, 9.241], [1.048, 6.009, 6.694], [1.347, 2.906, 2.592], [7.265, 1.528, 9.955], [7.663, 8.769, 3.831], [2.41, 3.348, 5.313], [9.299, 8.743, 1.494], [5.639, 6.833, 8.212], [0.584, 4.797, 0.689], [8.146, 4.292, 6.485], [9.426, 3.213, 9.381], [6.982, 6.984, 6.072], [9.964, 0.842, 1.865], [8.979, 10.321, 10.351], [8.149, 9.517, 7.011], [8.066, 0.671, 4.539], [9.554, 3.354, 3.766], [4.836, 6.188, 0.132], [4.562, 1.941, 5.645]], "Ta": [[4.542, 2.586, 7.368], [4.932, 5.463, 9.255], [7.684, 8.885, 0.316]]}}, "structure_relaxed_by_dft": {"cubic_cell_side_angstrom": 10.692, "positions_angstrom": {"Hf": [[0.718, 7.44, 7.955], [0.75, 9.785, 4.963], [8.435, 10.506, 2.808], [3.251, 3.486, 3.469], [5.527, 8.907, 2.557], [1.153, 0.951, 1.622], [1.964, 1.41, 9.089], [3.214, 9.588, 10.574], [2.285, 8.437, 2.569], [9.725, 10.273, 7.942], [9.975, 5.13, 6.269], [6.41, 5.085, 5.258], [8.776, 2.16, 5.607], [0.142, 8.085, 0.343], [5.767, 1.457, 4.289], [5.332, 5.653, 2.031], [1.272, 2.086, 6.09], [7.407, 7.132, 7.879], [0.381, 4.472, 2.957], [7.937, 3.718, 2.698], [6.935, 9.237, 5.466], [9.087, 1.684, 10.479], [3.523, 9.755, 7.397]], "La": [[2.809, 6.161, 5.428], [5.214, 2.243, 0.659]], "Lu": [[6.556, 10.662, 8.467], [9.144, 7.248, 3.198], [2.472, 5.565, 0.214], [9.655, 4.957, 10.657], [7.359, 3.281, 8.33]], "O": [[10.233, 5.907, 4.503], [2.932, 1.053, 0.248], [5.437, 9.757, 6.695], [2.302, 0.144, 6.083], [9.293, 5.313, 2.141], [0.465, 1.623, 10.441], [4.704, 4.921, 4.05], [2.594, 7.981, 7.309], [3.816, 4.245, 1.573], [10.457, 0.957, 5.219], [2.53, 7.717, 0.491], [0.52, 7.418, 2.235], [2.151, 5.387, 3.221], [7.039, 5.399, 8.869], [8.484, 1.259, 7.453], [0.632, 6.464, 9.817], [0.05, 8.972, 6.697], [1.259, 9.715, 0.847], [6.923, 3.161, 4.556], [9.391, 6.594, 7.568], [0.452, 1.031, 7.84], [5.114, 3.477, 8.973], [7.176, 1.583, 2.623], [1.959, 8.152, 4.538], [6.435, 4.123, 1.369], [6.852, 10.012, 1.343], [4.234, 7.385, 2.908], [6.123, 1.914, 6.843], [4.699, 9.626, 9.315], [3.058, 5.323, 8.862], [6.502, 7.433, 1.344], [4.969, 4.631, 6.735], [10.56, 8.885, 9.196], [3.902, 9.722, 1.763], [6.935, 8.494, 9.269], [2.429, 2.833, 7.633], [8.898, 7.081, 10.615], [4.489, 1.95, 2.853], [7.094, 5.631, 3.432], [10.327, 3.179, 6.552], [8.928, 3.117, 1.095], [1.646, 10.359, 3.197], [4.054, 1.074, 8.205], [9.719, 9.327, 4.022], [5.408, 10.135, 4.163], [2.162, 10.115, 8.915], [1.065, 5.767, 6.873], [1.531, 2.631, 2.667], [7.007, 1.723, 9.873], [7.357, 8.619, 3.572], [1.794, 3.702, 4.983], [9.187, 8.94, 1.491], [5.293, 7.039, 7.863], [0.776, 4.493, 0.952], [8.015, 4.304, 6.41], [9.236, 3.332, 9.287], [6.974, 7.065, 5.842], [9.815, 0.794, 1.777], [8.599, 10.392, 9.753], [8.037, 9.266, 7.152], [7.723, 0.429, 4.84], [9.539, 3.277, 3.961], [4.787, 6.02, 0.023], [4.078, 2.406, 5.297]], "Ta": [[4.419, 2.706, 7.205], [4.904, 5.533, 8.884], [7.683, 8.526, 0.28]]}}, "run_times": ["melt and quench on the learned potential PET-MAD-S 1.6 (with VASP's single points, to correct its pressure), 6 runs (97 to 103 atoms): 4,805 to 10,837 s each on 4 vCPUs (AMD EPYC, Intel Xeon).", "r²SCAN+rVV10 relaxation in VASP, 6 runs (97 to 103 atoms): 922 to 7,619 s each on 16 vCPUs (AMD EPYC, Intel Xeon).", "r²SCAN response to a field in VASP, 4 runs (97 to 102 atoms): 1,913 to 4,032 s each on 16 vCPUs (AMD EPYC, Intel Xeon).", "r²SCAN+rVV10 force constants in VASP, 4 runs (97 to 102 atoms): 1,581 to 2,557 s each on 16 vCPUs (AMD EPYC, Intel Xeon).", "r²SCAN+rVV10 elastic constants in VASP, 6 runs (97 to 103 atoms): 1,265 to 2,853 s each on 16 vCPUs (AMD EPYC, Intel Xeon).", "HSE06 levels in VASP, 4 runs (97 to 102 atoms): 390 to 707 s each on 16 vCPUs (AMD EPYC).", "r²SCAN optical spectrum in VASP, 4 runs (97 to 102 atoms): 797 to 1,792 s each on 16 vCPUs (AMD EPYC, Intel Xeon)."]}